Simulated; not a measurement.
{"property": "adsorption energy", "adsorbate": "MeOH", "adsorbate_name": "methanol", "adsorbate_formula": "CH4O", "surface": "bare Pd(111)", "series": ["Adsorption of water and the alcohols, ROH, on bare Pd(111), changing the group R", "Adsorption of MeOH on the close-packed faces of bare metals, changing the metal"], "definition": "The energy of the slab with one adsorbate, less those of the relaxed clean slab and the free adsorbate, so that a negative one means binding. It has no zero-point, thermal or spin–orbit term.", "method": "Plane-wave PAW DFT, with a dipole correction and Gaussian smearing of 0.2 eV, extrapolated to none. r²SCAN+rVV10 relaxed the slabs at a cutoff of 570 eV with a shifted 2×2 mesh, and their energies are single points with a shifted 3×3 mesh. rev-vdW-DF2, vdW-DF2 and RPBE each relaxed the lowest structure and its references again, with no search of its own (so a looser form may be lower in it) and with the slab scaled to its own lattice, at 510 eV (570 for vdW-DF2). The free adsorbate is in a box, at Γ with 0.01 eV of smearing. The DFT code's cutoffs are the middle of a smooth edge, and its single points have its search for lower electronic states. The slab's runs have no spin, though r²SCAN+rVV10 would lower the clean one's free energy at this smearing by 0.43 eV by making it magnetic, which is probably an artefact.", "slab": "The slab was cut from the bulk crystal, with 4 atomic layers. The lowest 2 are held at the bulk's places. Its cell has 64 Pd, and one adsorbate on one side, which is 0.95 per nm².", "search": "The learned potential PET-MAD with D3 and another learned potential proposed poses from 208 starts and 48 further moves. DFT took a few steps in 10 trials, and went on to relax 4. The search was for the whole molecule, and didn't look for its reactions, whose products may lie much lower. Starts were put in contact, so a barrier may lie between the gas and a structure here.", "known_errors": "Against 16 measured energies of NH₃ and small organic molecules on Cu, Ag, Au and Pt, r²SCAN+rVV10 failed our check. It missed them by 0.22 eV on average (31% of their mean), always binding too strongly, and changes between like cases by 0.22 eV (42%). The other methods' errors in the energies were 11% in rev-vdW-DF2, 34% in vdW-DF2 and 55% in RPBE (4 cases). Against the RPA on its own structures, on Cu, Ru, Mo and TiN, r²SCAN+rVV10 bound molecules more strongly by 0.42 eV on average (44%, in 38 cases), and atoms and radicals by 0.45 eV (12%, in 17). rev-vdW-DF2 did so by 21% and 13%. In 70 random cases, two searches that were at least as thorough as this one differed by over 0.05 eV in five (by up to 1.2 eV, or about 50%), and in a sixth only one of them found a minimum with the molecule whole. So a lower structure is missed in a few per cent or more. In 25 cases, 1.3 to 2 times the area moved the energy by 0.02 eV on average (1%), and 0.19 at most. On ten metallic faces two more held layers moved CO's and O's energies by 0.06 eV on average (2%), and by 0.13 at most.", "adsorption_energy_eV": {"r²SCAN+rVV10": -0.69, "rev-vdW-DF2": -0.54, "vdW-DF2": -0.44, "RPBE": -0.06}, "agreement": "The 4 functionals agree on the sign. They span 0.63 eV, or 91% of r²SCAN+rVV10's value.", "in_r²SCAN+rVV10": {"geometry": {"about": "A bond here is a distance within 0.4 Å of the sum of two covalent radii, or 0.3 Å with H.", "binding": "Its O is bonded to 1 Pd of the surface.", "bonds_to_the_surface": {"adsorbate O (which had bonds to 1 C and 1 H) to surface Pd": {"ang": [2.28], "bond_index_ICOBI": [0.15]}}, "height_of_its_lowest_O_over_the_outermost_Pd_ang": 2.32, "its_most_changed_bonds_free_and_adsorbed_ang": {"C–O": [[1.42, 1.438]], "O–H": [[0.96, 0.967]], "C–H": [[1.095, 1.092], [1.095, 1.097], [1.088, 1.089]]}, "angles_free_and_adsorbed_deg": {"at its bonded O": [[108.1], [108.9]]}, "largest_move_in_the_slab_but_for_H_ang": {"Pd": 0.05}, "shortest_distance_to_its_periodic_images_ang": 8.21}, "parts_of_the_energy_eV": {"straining_the_slab": 0.01, "straining_the_adsorbate": 0.01, "joining_the_two_in_those_shapes": -0.71}, "rVV10's_term_within_the_whole_eV": -0.23, "bader_charges_e": {"net_on_the_adsorbate's_atoms": 0.05, "at_its_closest_bonds_before_and_after": {"adsorbate O (which had bonds to 1 C and 1 H)": [-1.11, -1.1], "surface Pd": [-0.03, 0.11]}}, "dipole_of_the_free_adsorbate_debye": 1.6, "work_function_clean_and_covered_eV": [5.33, 4.65], "d_band_centre_of_the_clean_site_from_the_fermi_level_eV": {"Pd": -1.82}, "vibrations": {"about": "Harmonic and unscaled. The slab is fixed. Modes against the surface are rough, and those under 100 cm⁻¹ aren't listed.", "free_per_cm": [3829, 3113, 3035, 2982, 1507, 1494, 1472, 1373, 1172, 1082, 1041, 301], "adsorbed_per_cm": [3714, 3114, 3061, 2964, 1478, 1467, 1449, 1341, 1158, 1065, 992, 475, 224, 167, 147], "change_of_zero_point_energy_on_adsorption_eV": 0.03}, "structure": {"about": "In Å, from the slab's nearest atom, with z along the outward normal.", "cell_ang": [[11.004, 0.0, 0.0], [-5.502, 9.529, 0.0], [0.0, 0.0, 24.0]], "adsorbate": ["C 0.91 0.86 2.94", "O -0.12 0.11 2.28", "H 0.99 1.87 2.53", "H 0.70 0.90 4.01", "H 1.85 0.33 2.77", "H -0.96 0.57 2.38"], "nearest_atoms_of_the_slab": ["Pd 0.00 0.00 0.00", "Pd 1.38 2.41 -0.05", "Pd 2.77 0.01 -0.05", "Pd -1.39 2.40 -0.05", "Pd -2.77 0.01 -0.05", "Pd -1.39 -2.39 -0.05", "Pd 1.38 -2.39 -0.05", "Pd 0.00 4.78 -0.04", "Pd 4.13 2.39 -0.04", "Pd 2.75 4.77 -0.04"]}}, "as_the_other_functionals_relaxed_it": {"rev-vdW-DF2": {"lattice_longer_by_percent": 0.6, "bond_from_its_O_to_Pd_ang": 2.32}, "vdW-DF2": {"lattice_longer_by_percent": 5.1, "bond_from_its_O_to_Pd_ang": 2.45}, "RPBE": {"lattice_longer_by_percent": 2.3, "binding": "Its O is near enough to the surface's Pd for a long or partial bond.", "distance_from_its_O_to_Pd_ang": 2.7}}, "orbital_levels_from_the_vacuum_eV": {"about": "An empty level within 1.2 eV of the vacuum is left out.", "r²SCAN+rVV10": {"free_adsorbate": {"highest_filled": -6.6}}}, "runs_below": "They are those on the slab with its adsorbate, and any that ran out of memory. The references' had like inputs, and are left out with their warnings. The first steps were stopped after six on purpose, which the DFT code can call a failure.", "run_times": ["relaxations with a learned potential, and not DFT (70 atoms): 16 s on one shared H100.", "search for poses with the learned potential PET-MAD-S 1.6.0 and D3 (70 atoms): 1,173 s on 16 vCPUs (AMD EPYC).", "r²SCAN+rVV10 first steps from several poses in the DFT code, 3 runs (70 atoms): 504 to 971 s each on 8 vCPUs (AMD EPYC).", "r²SCAN+rVV10 relaxation, 3 runs (70 atoms): 163 to 614 s each on 8 vCPUs (AMD EPYC).", "r²SCAN+rVV10 forces at displaced structures, for vibrations, in the DFT code (70 atoms): 2,566 s on 8 vCPUs (AMD EPYC).", "r²SCAN+rVV10 single point (70 atoms): 918 s on 8 vCPUs (AMD EPYC).", "rev-vdW-DF2 relaxation (70 atoms): 150 s on 8 vCPUs (AMD EPYC).", "rev-vdW-DF2 single point (70 atoms): 118 s on 8 vCPUs (AMD EPYC).", "vdW-DF2 relaxation (70 atoms): 350 s on 8 vCPUs (AMD EPYC).", "vdW-DF2 single point (70 atoms): 135 s on 8 vCPUs (AMD EPYC).", "RPBE relaxation (70 atoms): 489 s on 8 vCPUs (AMD EPYC).", "RPBE single point (70 atoms): 129 s on 8 vCPUs (AMD EPYC)."]}